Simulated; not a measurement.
{"formula": "Cu6Zn2Ge", "space_group": "P-1", "property": "plasma frequency and Fermi velocity", "method": {"name": "r²SCAN", "program": "The DFT code and BoltzTraP2 26.3.1", "known_error": "In our tests on 28 metals, its plasma frequencies missed the measured ones by 13% in the median and were mostly too high, most of all in the magnets Fe and FeSn, at 1.7 and 2.6 times the measured."}, "notes": ["BoltzTraP2 interpolated the bands from 2784 irreducible k-points. The sums over the Fermi surface are at 300 K, without spin–orbit coupling. The plasma frequency is Drude's, unscreened. All electrons are taken to have one mean free path λ, which isn't calculated. Correlations that make electrons heavier are left out."], "values": {"plasma_frequency_eV": 7.22, "rms_fermi_velocity_1e5_m_per_s": 9.9, "resistivity_times_mean_free_path_1e-16_ohm_m2": 9.85, "lowest_plasma_frequency_eV": 7.03, "highest_plasma_frequency_eV": 7.42, "resistivity_times_mean_free_path_along_best_axis_1e-16_ohm_m2": 9.12, "resistivity_times_mean_free_path_along_worst_axis_1e-16_ohm_m2": 10.9}, "structure": {"cell": {"a": 4.458, "b": 4.494, "c": 6.864, "alpha": 72.36, "beta": 70.96, "gamma": 59.96}, "sites": [["Cu", "2i", 0.1004, 0.785, 0.6652], ["Cu", "2i", 0.3319, 0.3334, 0.9992], ["Cu", "2i", 0.4388, 0.1127, 0.6657], ["Zn", "2i", 0.2382, 0.5434, 0.3407], ["Ge", "1a", 0, 0, 0]], "relaxed_in": "r²SCAN", "starting_structure": "a calculated one from the Alexandria database"}, "ground_state": {"method": "r²SCAN", "program": "dft", "energy_above_hull_meV_per_atom": 44, "magnetic_order": "none"}, "notes_on_the_results": {"notes": ["The plasma frequency is 7.42 eV at 19° from [1−10], 7.19 at 11° from [101] and 7.03 at 4° from [11−1], with a root mean square of 7.22. On their own k-mesh, these sums have 0.25 states per eV and atom at the Fermi level.", "The resistivity times λ is 9.12 × 10⁻¹⁶ Ω m² at 8° from [1−10], 9.67 at 13° from [110] and 10.9 at 13° from the normal to the ab plane, with a harmonic mean of 9.85."]}, "run_times": {"this_property": ["r²SCAN single point with band energies, 7 runs (9 atoms, 450 k-points): from 15 s (bands at 398 k-points) to 48 s (bands at 928 k-points) on 16 vCPUs, summing to 2.9 min.", "BoltzTraP2, band interpolation and Boltzmann transport, 3 runs (9 atoms, 6 bands): from 15 s (398 irreducible k-points) to 54 s (2,784 irreducible k-points) on 4 vCPUs (AMD EPYC), summing to 84 s.", "Together these used 52 vCPU-minutes."]}}